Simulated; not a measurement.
{"formula": "Mg2CuGa8", "space_group": "P4/mmm", "property": "plasma frequency and Fermi velocity", "method": {"name": "r²SCAN", "program": "The DFT code and BoltzTraP2 26.3.1", "known_error": "In our tests on 28 metals, its plasma frequencies missed the measured ones by 13% in the median and were mostly too high, most of all in the magnets Fe and FeSn, at 1.7 and 2.6 times the measured."}, "notes": ["BoltzTraP2 interpolated the bands from 4752 irreducible k-points. The sums over the Fermi surface are at 300 K, without spin–orbit coupling. The plasma frequency is Drude's, unscreened. All electrons are taken to have one mean free path λ, which isn't calculated. Correlations that make electrons heavier are left out."], "structure": {"cell": {"a": 4.182, "c": 10.903}, "sites": [["Mg", "2g", 0, 0, 0.3154], ["Cu", "1a", 0, 0, 0], ["Ga", "2e", 0, 0.5, 0.5], ["Ga", "2h", 0.5, 0.5, 0.3038], ["Ga", "4i", 0, 0.5, 0.1286]], "relaxed_in": "r²SCAN", "starting_structure": "a calculated one from the Alexandria database"}, "values": {"plasma_frequency_eV": 8.14, "rms_fermi_velocity_1e5_m_per_s": 11.4, "resistivity_times_mean_free_path_1e-16_ohm_m2": 8.91, "lowest_plasma_frequency_eV": 7.57, "highest_plasma_frequency_eV": 8.4, "resistivity_times_mean_free_path_along_best_axis_1e-16_ohm_m2": 8.54, "resistivity_times_mean_free_path_along_worst_axis_1e-16_ohm_m2": 9.75}, "ground_state": {"method": "r²SCAN", "program": "dft", "energy_above_hull_meV_per_atom": 82, "magnetic_order": "none"}, "notes_on_the_results": {"notes": ["The plasma frequency is 8.40 eV in the ab plane and 7.57 along c, with a root mean square of 8.14. On their own k-mesh, these sums have 0.34 states per eV and atom at the Fermi level.", "The resistivity times λ is 8.54 × 10⁻¹⁶ Ω m² in the ab plane and 9.75 along c, with a harmonic mean of 8.91."]}, "run_times": {"this_property": ["r²SCAN single point with band energies (11 atoms, 256 k-points, bands at 50 k-points): 21 s on 4 vCPUs (AMD EPYC).", "r²SCAN single point with band energies, 12 runs (11 atoms, 256 k-points): from 8 s (bands at 115 k-points) to 37 s (bands at 1,584 k-points) on 16 vCPUs (AMD EPYC), summing to 4.4 min.", "BoltzTraP2, band interpolation and Boltzmann transport, 5 runs (11 atoms, 8 bands): from 11 s (115 irreducible k-points) to 32 s (1,768 irreducible k-points) on 4 vCPUs (AMD EPYC), summing to 87 s.", "BoltzTraP2, band interpolation and Boltzmann transport (11 atoms, 8 bands, 4,752 irreducible k-points): 1.9 min on 32 vCPUs (AMD EPYC).", "Together these used 2.3 vCPU-hours."]}}